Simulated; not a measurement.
{"material": "Ca on In₂AsP(001)", "family": "semiconductors under one contact", "design": {"semiconductor": "In2AsP", "face": "(001)", "contact": "Ca"}, "name": "Ca on In₂AsP(001)", "semiconductor": "In2AsP", "semiconductor_face": "(001)", "contact": "Ca", "contact_structure": "fcc", "contact_space_group": "Fm-3m", "spin": "none, so any magnetic order is left out", "terminating_element": null, "segregated_element": null, "method": "Periodic cells of alternating semiconductor and contact, each with two interfaces and its own orientation of the contact, which takes the strain. The learned potential PET-MAD chose each cell's endings and arrangement. Our DFT code then relaxed all but the semiconductor's middle in r²SCAN (PAW, 480 eV). A barrier joins r²SCAN's Fermi level to the bulk's HSE06 band edges through the electrostatic potential in that middle, with spin–orbit coupling in the valence edge. It and the interface energy are means of the cell's two interfaces. The interface energy is against the bulk semiconductor and the strained contact, whose strain energy is the learned potential's, at the chemical potentials given, which are in the middle of any range that is left free, and against the pure element for any added atoms. That with no reservoir has each cell at the potentials that favour it least, of those that the two crystals allow with the difference between the two mixed elements held as given. A relaxation has settled once its forces are under 0.12 eV/Å and the next step promises under 0.03 eV, or once they are under 0.35 eV/Å and two steps have gained under 0.03 eV.", "check_against_measurements": {"summary": "The calculated electron barriers were compared with 84 published values, for cleanly laid metals and a few silicides on 16 semiconductors, and their difference between two semiconductors under one contact was 0.42 eV off (root mean square), or 0.38 eV without two partly finished cases. Diamond, SiC, GaN and ZnO were then set aside, as their barriers had been 0.6 to 1.2 eV off in separate checks of changing the contact, and on the other eleven it was 0.30 eV off, against 0.58 eV for predicting none, with barriers that were 0.16 eV too low on average, and nearly 0.4 eV on ZnS, ZnTe and CdTe. The difference between two contacts on one III–V crystal was worse than predicting none, and so was that between two nitrides or other such compounds on Si or Ge. On Ge, counting a later comparison, six of the seven contacts that were calculated under 0.35 eV measure 0.49 to 0.60. The ordered alloys, InAs, GaSb, AlSb, AlP, BP, BAs, BeTe, CdSe, the polar faces of CdS, compound contacts on any of these but Si and Ge, hole barriers, interface energies and the effect of changing the face are unchecked.", "properties": {"electron barrier": {"bar": "missed, with an error in a change of 0.42 eV, against a bar of 0.40 and 1.50 for predicting no change, once two partly finished cases are counted", "least_change_taken_as_resolved": "0.45 eV"}}, "failed": {"a barrier's change between two contacts on one III–V crystal": "an error in a change of 0.22 eV, against a bar of 0.40 and 0.17 for predicting no change", "a barrier's change between two nitrides or other such compounds on Si or Ge": "an error in a change of 0.36 eV, against a bar of 0.40 and 0.26 for predicting no change"}}, "notes": ["arsenic's chemical potential is against its layers as r²SCAN relaxed them, which lie much further apart than in grey arsenic", "every interface is clean and at 0 K; the search lets the outer 3 to 4 Å of each crystal mix, which for a reactive metal can take up most or all of the contact, as that may be only 11 Å thick", "the search is short and can miss the lowest arrangement, and the barriers have no image lowering or band bending", "the k-mesh is shifted to leave out the zone's centre, so states at a band's very edge aren't sampled; a negative barrier means that the Fermi level lies in the band, and its size is rough", "VASP supplied the band edges' small steps from the k-mesh to the true extrema, and the spin–orbit shift", "the two mixed elements' chemical potentials differ as the energies of formation of InAs and InP do, or as nearly as the contact allows", "In₂AsP is an ordered crystal, which stands for the alloy with equal parts"], "caution": "Some of these results are doubtful; see the notes after them.", "electron_barrier_eV": -0.57, "hole_barrier_eV": 1.32, "hse06_band_gap_eV": 0.75, "interface_energy_J_per_m2": -3.73, "interface_energy_with_no_reservoir_J_per_m2": -3.4, "values_are": "means over the cells", "cells_without_a_result": 0, "barrier_standard_error_eV": 0.14, "barrier_standard_error_is": "from the 0.14 eV by which such a contact's cells usually scatter", "chemical_potentials_against_the_elements_eV": {"In": -0.37, "As": -0.39, "P": -0.37, "Ca": 0.0}, "cells": [{"contact_face": "(100)", "contact_strains_percent": [-3.5, -3.5], "area_angstrom2": 72.2, "formula": "As24Ca23In36P20", "electron_barrier_eV": -0.57, "hole_barrier_eV": 1.32, "interface_energy_J_per_m2": -3.73, "rough_electron_barriers_at_the_semiconductors_upper_and_lower_faces_from_the_field_in_its_middle_eV": [-0.45, -0.7], "k_mesh": [4, 4, 1], "largest_force_eV_per_angstrom": 0.087, "relaxation_settled": true, "thickest_mixed_layer_angstrom": 7.3, "contact_atoms": 23, "contact_atoms_over_3.6_angstrom_from_the_semiconductors": 0, "structure_from_the_learned_potential": {"lattice_angstrom": [[8.495, 0.0, 0.0], [0.0, 8.496, 0.0], [-3.074, -2.785, 38.594]], "species": ["P", "P", "P", "As", "As", "Ca", "Ca", "Ca", "Ca", "Ca", "P", "In", "Ca", "In", "In", "In", "Ca", "Ca", "As", "As", "As", "As", "In", "In", "In", "In", "P", "P", "P", "P", "In", "In", "In", "In", "As", "As", "As", "As", "In", "In", "In", "In", "P", "P", "P", "P", "In", "In", "In", "In", "As", "As", "As", "As", "In", "In", "In", "In", "P", "P", "P", "P", "In", "In", "In", "In", "As", "As", "As", "As", "In", "In", "In", "In", "P", "P", "P", "P", "Ca", "In", "In", "Ca", "In", "Ca", "Ca", "As", "In", "Ca", "Ca", "Ca", "As", "As", "Ca", "Ca", "Ca", "As", "As", "Ca", "Ca", "Ca", "Ca", "Ca", "As"], "cartesian_positions_angstrom": [[-0.192, 2.105, -18.095], [6.028, 6.217, -16.609], [1.018, 9.116, -16.93], [3.154, 3.95, -18.037], [6.3, 1.782, -14.209], [0.312, 2.57, -15.265], [7.855, 7.722, -14.994], [6.2, 4.68, -14.027], [3.814, 1.546, -15.766], [3.224, 5.964, -15.822], [0.601, 5.207, -14.364], [2.107, 0.271, -13.393], [8.371, 2.019, -11.703], [5.096, 7.811, -13.278], [4.112, 5.581, -11.618], [2.601, 3.756, -13.429], [8.627, 6.363, -11.627], [4.41, 2.032, -11.539], [6.418, 4.283, -10.708], [2.174, 8.532, -10.626], [6.43, 8.498, -10.69], [1.95, 4.146, -10.578], [6.336, 6.428, -8.976], [6.395, 2.103, -8.932], [2.166, 6.399, -8.943], [2.102, 2.06, -8.9], [8.495, 6.372, -7.501], [8.495, 2.124, -7.501], [4.247, 6.372, -7.501], [4.247, 2.124, -7.501], [0.0, 0.0, -6.048], [8.495, 4.248, -6.048], [4.247, 0.0, -6.048], [4.247, 4.248, -6.048], [6.371, 8.496, -4.501], [6.371, 4.248, -4.501], [2.124, 8.496, -4.501], [2.124, 4.248, -4.501], [6.371, 6.372, -2.952], [6.371, 2.124, -2.952], [2.124, 6.372, -2.952], [2.124, 2.124, -2.952], [8.495, 6.372, -1.5], [8.495, 2.124, -1.5], [4.247, 6.372, -1.5], [4.247, 2.124, -1.5], [0.0, 0.0, -0.047], [8.495, 4.248, -0.047], [4.247, 0.0, -0.047], [4.247, 4.248, -0.047], [6.371, 8.496, 1.5], [6.371, 4.248, 1.5], [2.124, 8.496, 1.5], [2.124, 4.248, 1.5], [6.371, 6.372, 3.048], [6.371, 2.124, 3.048], [2.124, 6.372, 3.048], [2.124, 2.124, 3.048], [8.495, 6.372, 4.501], [8.495, 2.124, 4.501], [4.247, 6.372, 4.501], [4.247, 2.124, 4.501], [0.0, 0.0, 5.954], [8.495, 4.248, 5.954], [4.247, 0.0, 5.954], [4.247, 4.248, 5.954], [6.371, 8.496, 7.501], [6.371, 4.248, 7.501], [2.124, 8.496, 7.501], [2.124, 4.248, 7.501], [6.412, 6.437, 9.0], [6.498, 2.064, 8.979], [2.105, 6.374, 9.032], [2.047, 2.117, 9.105], [4.302, 2.113, 10.452], [8.433, 2.152, 10.669], [4.361, 6.316, 10.59], [8.411, 6.295, 10.68], [6.282, 4.184, 11.274], [4.738, 0.075, 11.962], [7.982, 8.451, 12.173], [2.177, 6.162, 12.275], [3.429, 3.02, 12.746], [0.364, 2.886, 13.427], [5.359, 6.47, 14.152], [5.792, 3.696, 14.126], [2.742, 0.184, 14.293], [6.486, 1.118, 15.034], [3.205, 3.126, 15.784], [0.966, 6.112, 15.896], [0.354, 3.232, 16.342], [6.885, 7.207, 16.542], [6.365, 4.247, 17.237], [4.426, 8.124, 17.702], [1.007, 0.72, 17.441], [4.096, 2.465, 18.38], [2.093, 6.613, 18.532], [1.307, 3.766, 19.263], [5.825, 2.107, 20.807], [2.812, 0.777, 20.683], [7.778, 7.189, 19.347], [4.161, 5.222, 20.11], [7.211, 4.545, 20.45]]}, "structure_relaxed_in_r2scan": {"lattice_angstrom": [[8.495, 0.0, 0.0], [0.0, 8.496, 0.0], [-3.038, -2.762, 38.629]], "species": ["P", "P", "P", "As", "As", "Ca", "Ca", "Ca", "Ca", "Ca", "P", "In", "Ca", "In", "In", "In", "Ca", "Ca", "As", "As", "As", "As", "In", "In", "In", "In", "P", "P", "P", "P", "In", "In", "In", "In", "As", "As", "As", "As", "In", "In", "In", "In", "P", "P", "P", "P", "In", "In", "In", "In", "As", "As", "As", "As", "In", "In", "In", "In", "P", "P", "P", "P", "In", "In", "In", "In", "As", "As", "As", "As", "In", "In", "In", "In", "P", "P", "P", "P", "Ca", "In", "In", "Ca", "In", "Ca", "Ca", "As", "In", "Ca", "Ca", "Ca", "As", "As", "Ca", "Ca", "Ca", "As", "As", "Ca", "Ca", "Ca", "Ca", "Ca", "As"], "cartesian_positions_angstrom": [[-0.137, 2.074, -18.053], [6.044, 6.209, -16.64], [1.114, 9.086, -16.908], [3.185, 3.93, -17.989], [6.313, 1.809, -14.164], [0.312, 2.508, -15.233], [7.88, 7.68, -15.035], [6.21, 4.708, -14.061], [3.861, 1.622, -15.727], [3.237, 5.99, -15.882], [0.621, 5.166, -14.44], [2.152, 0.235, -13.386], [8.355, 1.983, -11.733], [5.225, 7.786, -13.277], [4.107, 5.654, -11.574], [2.608, 3.805, -13.412], [8.613, 6.368, -11.716], [4.422, 2.019, -11.597], [6.409, 4.254, -10.708], [2.101, 8.561, -10.606], [6.436, 8.482, -10.676], [1.892, 4.129, -10.62], [6.343, 6.396, -9.002], [6.393, 2.095, -8.946], [2.166, 6.402, -8.989], [2.104, 2.087, -8.922], [8.495, 6.372, -7.501], [8.495, 2.124, -7.501], [4.247, 6.372, -7.501], [4.247, 2.124, -7.501], [0.0, 0.0, -6.048], [8.495, 4.248, -6.048], [4.247, 0.0, -6.048], [4.247, 4.248, -6.048], [6.371, 8.496, -4.501], [6.371, 4.248, -4.501], [2.124, 8.496, -4.501], [2.124, 4.248, -4.501], [6.371, 6.372, -2.952], [6.371, 2.124, -2.952], [2.124, 6.372, -2.952], [2.124, 2.124, -2.952], [8.495, 6.372, -1.5], [8.495, 2.124, -1.5], [4.247, 6.372, -1.5], [4.247, 2.124, -1.5], [0.0, 0.0, -0.047], [8.495, 4.248, -0.047], [4.247, 0.0, -0.047], [4.247, 4.248, -0.047], [6.371, 8.496, 1.5], [6.371, 4.248, 1.5], [2.124, 8.496, 1.5], [2.124, 4.248, 1.5], [6.371, 6.372, 3.048], [6.371, 2.124, 3.048], [2.124, 6.372, 3.048], [2.124, 2.124, 3.048], [8.495, 6.372, 4.501], [8.495, 2.124, 4.501], [4.247, 6.372, 4.501], [4.247, 2.124, 4.501], [0.0, 0.0, 5.954], [8.495, 4.248, 5.954], [4.247, 0.0, 5.954], [4.247, 4.248, 5.954], [6.371, 8.496, 7.501], [6.371, 4.248, 7.501], [2.124, 8.496, 7.501], [2.124, 4.248, 7.501], [6.356, 6.441, 9.021], [6.46, 2.06, 9.013], [2.068, 6.364, 9.058], [2.028, 2.121, 9.145], [4.276, 2.124, 10.47], [8.406, 2.155, 10.679], [4.269, 6.272, 10.58], [8.382, 6.325, 10.64], [6.334, 4.209, 11.299], [4.765, 0.034, 11.935], [7.856, 8.449, 12.17], [2.097, 6.281, 12.354], [3.474, 3.005, 12.8], [0.423, 2.725, 13.513], [5.438, 6.466, 14.199], [5.879, 3.692, 14.127], [3.039, 0.13, 14.497], [6.412, 1.05, 14.994], [3.304, 3.055, 15.828], [1.079, 6.076, 15.959], [0.458, 3.25, 16.406], [6.999, 7.194, 16.602], [6.46, 4.241, 17.255], [4.535, 8.173, 17.704], [1.041, 0.701, 17.404], [4.174, 2.498, 18.446], [2.183, 6.679, 18.604], [1.402, 3.759, 19.287], [5.875, 2.112, 20.876], [2.876, 0.754, 20.641], [7.878, 7.196, 19.396], [4.232, 5.242, 20.133], [7.234, 4.555, 20.395]]}}], "notes_on_the_results": {"notes": ["in cell 1 the two interfaces together are rich in the semiconductor's anions, as the search could choose among a face's endings and add atoms; a real contact with fewer to draw on could have another barrier", "in cell 1 none of the contact's atoms is clear of the semiconductor's, so the Fermi level is the reacted layer's, which needn't be a metal", "at electron barriers under 0.10 eV the Fermi level is inside r²SCAN's own conduction band, whose electrons may hold the barrier up", "in its cell the two crystals have mixed, so the interface isn't abrupt: the barrier there is that of the mixed layer found, and not of the contact's own crystal and face, and the interface energy includes the heat of that reaction, as far as this thin cell and short search let it go", "the search could add or remove atoms at the chemical potentials given, as if from a reservoir, and the interface energy includes what that gained; had the two crystals been their only source, with pure elements left over or the alloy's proportions shifted, the same cells would give −3.40 J/m², or less if those elements reacted in turn", "in cell 1 the thin contact has sheared, changed its structure or lost its order, as most atoms in its middle have left its crystal's sites, and the interface energy includes what that gained", "along (001) this ordered alloy is a stack of pure planes, and the search tried only three of each face's four endings, so which parent compound's layer meets the contact, and a surplus of up to a plane, may come from that limit or from only a slight preference"]}, "run_times": ["structure search with the learned potential PET-MAD (103 atoms): 721 s on 16 vCPUs (AMD EPYC).", "r²SCAN relaxation in our DFT code (103 atoms): 152 s on 16 vCPUs (AMD EPYC).", "r²SCAN single point in our DFT code (103 atoms): 416 s on 16 vCPUs (AMD EPYC)."]}